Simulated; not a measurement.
{"formula": "PN4H8I", "space_group": "P4/nbm", "property": "spin–orbit splittings at the band edges", "method": {"name": "r²SCAN with spin–orbit coupling", "program": "dft", "known_error": "In our tests on 11 semiconductors with no atom heavier than tellurium, r²SCAN's split-off energies were typically 5% under the measured ones (in Carrier and Wei, arXiv:cond-mat/0403409), while its gaps are usually too narrow, and its spin splittings have had only one test against measurement (Sakano et al., arXiv:1205.3005)."}, "notes": ["The bands, and so the gap, were made self-consistent with spin–orbit coupling, with no atom moved.", "The crystal has an inversion, which with time reversal keeps every level twofold, so no band's spins are split.", "The remaining notes are on the crystal's structure and ground state.", "In a crystal of molecules, the gap in r²SCAN+rVV10 was typically 35 to 45% narrower than by G₀W₀ in our tests.", "With spin–orbit coupling a gap in r²SCAN+rVV10 is usually too narrow, so it needn't be nearer the real one than the gap without."], "values": {"r²SCAN_gap_without_the_coupling_eV": 4.6, "r²SCAN_gap_with_the_coupling_eV": 4.47, "valence_top_at": "Γ", "conduction_bottom_at": "Γ", "valence_spin_splitting_meV": 0, "valence_spin_splitting_coefficient_α_eV_Å": 0, "conduction_spin_splitting_meV": 0, "conduction_spin_splitting_coefficient_α_eV_Å": 0}, "structure": {"origin_choice": 2, "cell": {"a": 8.508, "c": 4.63}, "sites": [["P", "2c", 0.75, 0.25, 0], ["N", "8m", 0.1298, 0.8702, 0.1581], ["H", "16n", 0.0259, 0.6684, 0.7615], ["I", "2b", 0.25, 0.25, 0.5]], "relaxed_in": "r²SCAN+rVV10", "starting_structure": "a measured one from the Crystallography Open Database"}, "ground_state": {"method": "r²SCAN+rVV10", "program": "dft", "energy_above_hull_meV_per_atom": 11, "magnetic_order": "none"}, "notes_on_the_results": {"notes": ["Without the coupling, neither edge is a threefold level that lies clear of the other bands, so no split-off energy is given."]}, "run_times": {"this_property": ["r²SCAN single point, 2 runs (28 atoms): 9 s (45 k-points) and 15 s (108 k-points) on 4 vCPUs (AMD EPYC).", "r²SCAN single point with band energies (28 atoms, 45 k-points, bands at 36 k-points): 8 s on 16 vCPUs (AMD EPYC).", "r²SCAN single point with band energies (28 atoms, 45 k-points, bands at 3 k-points): 9 s on 4 vCPUs (AMD EPYC).", "r²SCAN+SOC single point with band energies (28 atoms, 45 k-points, with a search for the band edges over many further k-points): 10 s on 16 vCPUs (AMD EPYC).", "Together these used 7.0 vCPU-minutes."]}}